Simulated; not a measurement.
{"formula": "MgPd2Ga4", "space_group": "P4_2/mnm", "property": "Bader charges", "method": {"name": "r²SCAN, with Bader's analysis of the density", "program": "our DFT code", "known_error": "In our tests on over 100 crystals, our DFT code's and VASP's mean charges of an element differed by 0.01 e in the median, and by about 0.3 e at most, in perchlorates, where our DFT code's match a calculation with all the electrons."}, "notes": ["A Bader charge is not an oxidation state: in a salt it's usually smaller, and in an alloy it also counts how the atoms share the space.", "Our own script averages the atoms' charges, and gives any maximum of the density on a bond between two like atoms of a non-metal or metalloid to those atoms.", "Electrons between the atoms, as in an electride, count as an atom's unless the density has a maximum there."], "structure": {"cell": {"a": 8.72, "c": 3.088}, "sites": [["Mg", "2a", 0, 0, 0], ["Pd", "4f", 0.3076, 0.3076, 0], ["Ga", "8i", 0.1901, 0.5699, 0]], "relaxed_in": "r²SCAN", "starting_structure": "a calculated one from the Alexandria database"}, "values": {"mean_charges_e": {"Mg": 1.57, "Pd": -1.14, "Ga": 0.18}, "mean_basin_volumes_Å3": {"Mg": 6.7, "Pd": 21.8, "Ga": 16.8}}, "ground_state": {"method": "r²SCAN", "program": "our DFT code", "energy_above_hull_meV_per_atom": 54, "magnetic_order": "none"}, "run_times": {"this_property": ["Our DFT code, r²SCAN single point with Bader charges (14 atoms, 352 k-points): 85 s on 4 vCPUs (Intel Xeon)."]}}